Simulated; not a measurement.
{"formula": "CaAu2Bi", "space_group": "Amm2", "property": "plasma frequency and Fermi velocity", "method": {"name": "r²SCAN", "program": "The DFT code and BoltzTraP2 26.3.1", "known_error": "In our tests on 28 metals, its plasma frequencies missed the measured ones by 13% in the median and were mostly too high, most of all in the magnets Fe and FeSn, at 1.7 and 2.6 times the measured."}, "notes": ["BoltzTraP2 interpolated the bands from 910 irreducible k-points. The sums over the Fermi surface are at 300 K, without spin–orbit coupling. The plasma frequency is Drude's, unscreened. All electrons are taken to have one mean free path λ, which isn't calculated. Correlations that make electrons heavier are left out."], "values": {"plasma_frequency_eV": 5.46, "rms_fermi_velocity_1e5_m_per_s": 8.15, "resistivity_times_mean_free_path_1e-16_ohm_m2": 14.1, "lowest_plasma_frequency_eV": 4.9, "highest_plasma_frequency_eV": 6.02, "resistivity_times_mean_free_path_along_best_axis_1e-16_ohm_m2": 12.1, "resistivity_times_mean_free_path_along_worst_axis_1e-16_ohm_m2": 16.6}, "structure": {"cell": {"a": 4.407, "b": 4.085, "c": 10.871}, "sites": [["Ca", "2a", 0, 0, 0], ["Au", "2a", 0, 0, 0.2796], ["Au", "2b", 0.5, 0, 0.4431], ["Bi", "2b", 0.5, 0, 0.7111]], "relaxed_in": "r²SCAN", "starting_structure": "a calculated one from the Open Quantum Materials Database"}, "ground_state": {"method": "r²SCAN", "program": "dft", "energy_above_hull_meV_per_atom": 114, "magnetic_order": "none"}, "notes_on_the_results": {"notes": ["The plasma frequency is 6.02 eV along a, 5.41 along b and 4.90 along c, with a root mean square of 5.46. On their own k-mesh, these sums have 0.42 states per eV and atom at the Fermi level.", "The resistivity times λ is 12.1 × 10⁻¹⁶ Ω m² along a, 14.4 along b and 16.6 along c, with a harmonic mean of 14.1."]}, "run_times": {"this_property": ["r²SCAN single point with band energies, 4 runs (4 atoms, 480 k-points): from 31 s (bands at 342 k-points) to 61 s (bands at 320 k-points) on 4 vCPUs (Intel Xeon), summing to 2.8 min.", "r²SCAN single point with band energies (4 atoms, 480 k-points, bands at 910 k-points): 7 s on 16 vCPUs (AMD EPYC).", "BoltzTraP2, band interpolation and Boltzmann transport, 3 runs (4 atoms, 3 bands): from 7 s (150 irreducible k-points) to 9 s (910 irreducible k-points) on 4 vCPUs (AMD EPYC), summing to 23 s.", "Together these used 14 vCPU-minutes."]}}